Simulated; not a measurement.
{"formula": "C22H20Mn2N4O12P2", "space_group": "P-1", "property": "altermagnetism and spin splitting", "method": {"name": "r²SCAN+rVV10", "program": "dft", "known_error": "Its classing of a given order agreed with a second analysis for all 137 antiferromagnets in our tests, so it is as sure as the calculated order and structure."}, "notes": ["The remaining notes are on the crystal's structure and ground state.", "Without a U, the gap in r²SCAN+rVV10 of a compound with moments on an open d shell can be several times too narrow.", "r²SCAN+rVV10 can choose the wrong magnetic order, or give one to a crystal that really has none."], "values": {"is_altermagnet": false, "largest_spin_moment_within_a_sphere_μB": 4.11}, "structure": {"cell": {"a": 7.841, "b": 9.284, "c": 9.383, "alpha": 94.81, "beta": 99.55, "gamma": 107.52}, "sites": [["N", "2i", 0.0543, 0.2947, 0.1304], ["N", "2i", 0.2188, 0.9338, 0.8105], ["H", "2i", 0.0874, 0.3701, 0.736], ["H", "2i", 0.1424, 0.8621, 0.2171], ["H", "2i", 0.2475, 0.7697, 0.4306], ["H", "2i", 0.2643, 0.4957, 0.2007], ["H", "2i", 0.2737, 0.0684, 0.1663], ["H", "2i", 0.2968, 0.5516, 0.9479], ["H", "2i", 0.3628, 0.04, 0.6626], ["H", "2i", 0.4141, 0.3819, 0.4006], ["H", "2i", 0.4464, 0.734, 0.1623], ["H", "2i", 0.5052, 0.2785, 0.101], ["Mn", "2i", 0.0027, 0.2577, 0.3499], ["C", "2i", 0.0495, 0.7814, 0.1272], ["C", "2i", 0.0586, 0.8052, 0.9837], ["C", "2i", 0.0704, 0.9839, 0.457], ["C", "2i", 0.0795, 0.3474, 0.8465], ["C", "2i", 0.1784, 0.4189, 0.1046], ["C", "2i", 0.1952, 0.9392, 0.9493], ["C", "2i", 0.1959, 0.4493, 0.9647], ["C", "2i", 0.2965, 0.0633, 0.0555], ["C", "2i", 0.3454, 0.0499, 0.7749], ["C", "2i", 0.4269, 0.1832, 0.0172], ["C", "2i", 0.4528, 0.1766, 0.8742], ["P", "2i", 0.2928, 0.584, 0.5393], ["O", "2i", 0.1063, 0.862, 0.4759], ["O", "2i", 0.1365, 0.0781, 0.378], ["O", "2i", 0.1583, 0.6047, 0.629], ["O", "2i", 0.253, 0.4229, 0.4621], ["O", "2i", 0.308, 0.6918, 0.4158], ["O", "2i", 0.4852, 0.6353, 0.6446]], "relaxed_in": "r²SCAN+rVV10", "starting_structure": "a measured one from the Crystallography Open Database"}, "ground_state": {"method": "r²SCAN+rVV10", "program": "dft", "energy_above_hull_meV_per_atom": 183, "magnetic_order": "antiferromagnetic"}, "notes_on_the_results": {"notes": ["In the calculated order, spins are opposed in all of the Mn–Mn pairs at 5.12 Å and in all at 5.75 Å. The real crystal's pattern can be another.", "It isn't an altermagnet, since an inversion takes one spin's atoms to the other's, which makes the two spins' bands the same at every k-point. None of the orders that were searched is one."]}}